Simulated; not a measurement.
{"formula": "NaGe3P3", "space_group": "Pmc2_1", "property": "the band gap in LAK, TASK, mTASK or HLE17, semilocal stand-ins for a hybrid", "method": {"name": "a meta-GGA made for gaps, starting from the crystal as relaxed in r²SCAN", "program": "VASP 6.6.1", "settings": {"functional": "TASK"}, "run_in": "TASK", "in_general": "Each meta-GGA is self-consistent on the ground state's structure and magnetic order, without spin–orbit coupling. Against measured gaps, our mean signed errors for s–p semiconductors and for insulators over 4.5 eV were: TASK +0.1 and −0.5 eV, mTASK +0.4 and +0.5, LAK −0.2 and −2.4, HLE17 −0.3 and −1.7, and r²SCAN −0.6 and −2.5. All were low for oxides with empty d shells, and TASK averaged −0.7 in oxides and fluorides. VASP gives the levels, and our own scripts find the band edges. Any check in GPAW calls Libxc through a wrapper of our own for LAK and HLE17, and makes some of its PAW files afresh."}, "values": {"band_gap_in_TASK_in_eV": 1.8, "excess_of_the_least_direct_gap_over_the_band_gap_in_TASK_in_eV": 0.33}, "structure": {"cell": {"a": 3.63, "b": 8.412, "c": 10.444}, "sites": [["Na", "2a", 0, 0.1345, 0], ["Ge", "2a", 0, 0.2053, 0.2854], ["Ge", "2a", 0, 0.502, 0.8508], ["Ge", "2b", 0.5, 0.317, 0.5853], ["P", "2a", 0, 0.2725, 0.7209], ["P", "2b", 0.5, 0.129, 0.4226], ["P", "2b", 0.5, 0.434, 0.9875]], "relaxed_in": "r²SCAN", "starting_structure": "a measured one from the Crystallography Open Database"}, "notes_on_the_results": {"notes": ["Band gap in TASK, by VASP, on the structure that r²SCAN gave: 1.80 eV, indirect, from a point near k = (0, 0, 0.44) to the zone-boundary point k = (0.5, 0, 0). The least direct gap is 2.13 eV, at a point near k = (0, 0, 0.44). Here k is in the reciprocal axes of the conventional cell.", "Band gap in r²SCAN itself, by our DFT code in the ground state: 1.39 eV, indirect, from the zone-boundary point k = (0, 0.5, 0) to the zone-boundary point k = (0.5, 0, 0)."]}, "run_times": {"this_calculation": ["VASP, TASK ground state and band-edge search (14 atoms, 32 k-points): 5.0 min on 16 vCPUs (Intel Xeon)."]}}